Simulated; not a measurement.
{"material": "MnSb on AlGaSb₂(001)", "family": "semiconductors under one contact", "design": {"semiconductor": "AlGaSb2", "face": "(001)", "contact": "MnSb"}, "method": "Our DFT code. The contact is strained by up to 7% to fit the semiconductor's face, in up to eight orientations. For each, the learned potential PET-MAD searches where the two crystals end and how their outer atoms lie. Cells are ranked by its interface energy plus its energy for straining 1 nm of the contact. The lowest four, of those within 0.4 J/m² of the lowest, are relaxed in r²SCAN with PAW at 480 eV. Each alternates semiconductor and contact, with no vacuum and two interfaces, which are searched separately. Unless the face is polar, its barrier is the mean of the two. The electrostatic potential in the semiconductor's middle places the bulk's HSE06 band edges against r²SCAN's Fermi level, and the result is the mean over the cells. A cell's k-mesh is shifted to leave out the zone's centre and its other high-symmetry points, so that r²SCAN's narrow gap holds the Fermi level back less. VASP supplied the edges' small steps from the k-mesh to the true extrema, and the valence edge's rise by spin–orbit coupling.", "check_against_measurements": {"summary": "The calculated electron barriers were compared with 84 published values, for cleanly laid metals and a few silicides on 16 semiconductors, and their difference between two semiconductors under one contact was 0.42 eV off (root mean square), or 0.38 eV without two partly finished cases. Diamond, SiC, GaN and ZnO were then set aside, as their barriers had been 0.6 to 1.2 eV off in separate checks of changing the contact, and on the other eleven it was 0.30 eV off, against 0.58 eV for predicting none, with barriers that were 0.16 eV too low on average, and nearly 0.4 eV on ZnS, ZnTe and CdTe. The difference between two contacts on one III–V crystal was worse than predicting none, and so was that between two nitrides or other such compounds on Si or Ge. On Ge, counting a later comparison, six of the seven contacts that were calculated under 0.35 eV measure 0.49 to 0.60. The ordered alloys, InAs, GaSb, AlSb, AlP, BP, BAs, BeTe, CdSe, the polar faces of CdS, compound contacts on any of these but Si and Ge, hole barriers, interface energies and the effect of changing the face are unchecked.", "properties": {"electron barrier": {"bar": "missed, with an error in a change of 0.42 eV, against a bar of 0.40 and 1.50 for predicting no change, once two partly finished cases are counted", "least_change_taken_as_resolved": "0.45 eV"}}, "failed": {"a barrier's change between two contacts on one III–V crystal": "an error in a change of 0.22 eV, against a bar of 0.40 and 0.17 for predicting no change", "a barrier's change between two nitrides or other such compounds on Si or Ge": "an error in a change of 0.36 eV, against a bar of 0.40 and 0.26 for predicting no change"}}, "no_result": "2 of its 2 cells gave no result, as their electrons didn't reach self-consistency, their distances or energies were impossible, or their runs were lost.", "run_times": ["structure search with the learned potential PET-MAD, 2 runs (123 to 170 atoms): 636 to 1,887 s each on 16 vCPUs (AMD EPYC)."]}